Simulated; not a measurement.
{"series": "Al(CH3CH(CH2)CH3)2(dmap)* → Al(CH3CH(CH2)CH3)(dmap)* + CH3CH(CH2)CH3* (CH3CH(CH2)CH3 is isobutyl, C4H9) (dmap is 1-dimethylamino-2-propoxide, C5H12NO), on the clean faces of conductors", "what_changes": "the face", "about": "These values are gathered from the members' own records, and the series may have further members that aren't given here. A pair of members is compared in the methods that have both. The methods disagree on it if two put it in opposite orders, each by more than any stated margin, and it's otherwise too close to tell if one is within that margin. Signs are counted likewise. A percentage is null where the mean size is within the margin. Agreement between methods doesn't show that they're right.", "quantities": [{"quantity": "the reaction's energy, in eV", "methods_and_checks": ["Plane-wave PAW DFT. rev-vdW-DF2 made the structures and vibrations, from starts that learned potentials proposed, and r²SCAN+rVV10, optB88-vdW and RPBE are single points on those structures. optB88-vdW is close kin to rev-vdW-DF2, so their agreement shows little, and RPBE has no dispersion, so it binds large fragments too weakly. A star marks what is adsorbed. Each fragment is alone in its cell on a clean face, where a film that grows is crowded and rough. Energies are electronic, with no zero-point energy unless they say so. Against 9 binding energies of H, O and small molecules on Ru, Rh and Ir, derived from measurements, the mean absolute error was 0.33 eV (29% of the mean size) in rev-vdW-DF2, 0.49 (43%) in r²SCAN+rVV10, 0.33 (29%) in optB88-vdW and 0.29 (25%) in RPBE. In rev-vdW-DF2, all of them were too strong. RPBE's error is mostly that of NH₃ and two alkanes, which it binds too weakly or not at all. In rev-vdW-DF2, 7 differences between them of over 0.2 eV (0.61 on average) were 25% off, and 100% had the right sign. So rev-vdW-DF2 missed our pass mark (0.2 eV and 25%, with differences under 50% off and 85% right in sign). Trends between faces are barely tested. No measured case had a halogen, a precursor or a large ligand, or was on Mo or a compound. In all 26 whole reactions that were checked against tabulated enthalpies (of metal halides, carbonyls and RuO₄), all four methods put the way from the gaseous precursor to the film too far uphill, by a mean 1.6 to 1.9 eV a molecule (47% to 57% of the mean size). Their spread doesn't show this error, and how it's shared among the steps is unknown."], "members": [{"member": "NiAl(100)", "rev-vdW-DF2": -0.62, "r²SCAN+rVV10": -0.66, "optB88-vdW": -0.52, "RPBE": -0.99}, {"member": "NiAl(110)", "rev-vdW-DF2": -0.08, "r²SCAN+rVV10": -0.23, "optB88-vdW": 0.04, "RPBE": -0.2}, {"member": "Ni₂Al₃(10-11)", "rev-vdW-DF2": -0.3, "r²SCAN+rVV10": -0.33, "optB88-vdW": -0.26, "RPBE": -0.66}, {"member": "η₂-CuAl(001)", "rev-vdW-DF2": -0.3, "r²SCAN+rVV10": -0.15, "optB88-vdW": -0.33, "RPBE": -0.56}, {"member": "θ-CuAl₂(001)", "rev-vdW-DF2": -0.36, "r²SCAN+rVV10": -0.38, "optB88-vdW": -0.3, "RPBE": -0.73}, {"member": "θ-CuAl₂(101)", "rev-vdW-DF2": -0.43, "r²SCAN+rVV10": -0.67, "optB88-vdW": -0.31, "RPBE": -0.5}], "agreement": {"margin": 0.05, "all methods but RPBE": {"on_each_member's_sign": {"agree": 5, "disagree": 0, "too_close_to_tell": 1}, "on_each_pair's_order": {"agree": 7, "disagree": 2, "too_close_to_tell": 6}}, "all methods": {"on_each_member's_sign": {"agree": 5, "disagree": 0, "too_close_to_tell": 1}, "on_each_pair's_order": {"agree": 7, "disagree": 5, "too_close_to_tell": 3}}, "r²SCAN+rVV10 against rev-vdW-DF2": {"on_each_member's_sign": {"agree": 6, "disagree": 0}, "on_each_pair's_order": {"agree": 11, "disagree": 1, "too_close_to_tell": 3}, "mean_difference": -0.055, "mean_absolute_difference_as_percent_of_the_mean_size": 30.1, "mean_absolute_difference_in_changes_between_members_as_percent_of_their_mean_size": 74.6}, "optB88-vdW against rev-vdW-DF2": {"on_each_member's_sign": {"agree": 5, "disagree": 0, "too_close_to_tell": 1}, "on_each_pair's_order": {"agree": 9, "disagree": 0, "too_close_to_tell": 6}, "mean_difference": 0.0683, "mean_absolute_difference_as_percent_of_the_mean_size": 22.5, "mean_absolute_difference_in_changes_between_members_as_percent_of_their_mean_size": 32.7}, "RPBE against rev-vdW-DF2": {"on_each_member's_sign": {"agree": 6, "disagree": 0}, "on_each_pair's_order": {"agree": 11, "disagree": 3, "too_close_to_tell": 1}, "mean_difference": -0.258, "mean_absolute_difference_as_percent_of_the_mean_size": 74.2, "mean_absolute_difference_in_changes_between_members_as_percent_of_their_mean_size": 74.6}}}, {"quantity": "the barrier, as the rise from the reactants to the highest of them, the top and the products, in eV", "methods_and_checks": ["Plane-wave PAW DFT. rev-vdW-DF2 made the structures and vibrations, from starts that learned potentials proposed, and r²SCAN+rVV10, optB88-vdW and RPBE are single points on those structures. optB88-vdW is close kin to rev-vdW-DF2, so their agreement shows little, and RPBE has no dispersion, so it binds large fragments too weakly. A star marks what is adsorbed. Each fragment is alone in its cell on a clean face, where a film that grows is crowded and rough. Energies are electronic, with no zero-point energy unless they say so. Against 15 barriers of small molecules on Ru, Rh, Ir and NiAl, derived from measurements (three are those of functionals that match molecular beams, one of them RPBE), the mean absolute error was 0.41 eV (46% of the mean size) in rev-vdW-DF2, 0.50 (55%) in r²SCAN+rVV10, 0.35 (39%) in optB88-vdW and 0.16 (18%) in RPBE. On average rev-vdW-DF2 put the 7 from the gas 0.56 eV (77%) too low, the 5 splittings on the surface 0.29 eV (31%) too low and the 3 recombinations 0.28 eV (22%) too high. In rev-vdW-DF2, 29 differences between them of over 0.2 eV (0.87 on average) were 58% off, and 86% had the right sign. So rev-vdW-DF2 missed our pass mark (0.2 eV and 25%, with differences under 50% off and 85% right in sign). RPBE met it. Trends between faces are barely tested. No measured case had a halogen, a precursor or a large ligand, or was on Mo or a silicide. In all 26 whole reactions that were checked against tabulated enthalpies (of metal halides, carbonyls and RuO₄), all four methods put the way from the gaseous precursor to the film too far uphill, by a mean 1.6 to 1.9 eV a molecule (47% to 57% of the mean size). Their spread doesn't show this error, and how it's shared among the steps is unknown."], "members": [{"member": "NiAl(100)", "rev-vdW-DF2": 0.41, "r²SCAN+rVV10": 0.42, "optB88-vdW": 0.46, "RPBE": 0.36}, {"member": "NiAl(110)", "rev-vdW-DF2": 0.45, "r²SCAN+rVV10": 0.46, "optB88-vdW": 0.46, "RPBE": 0.56}, {"member": "Ni₂Al₃(10-11)", "rev-vdW-DF2": 0.72, "r²SCAN+rVV10": 0.74, "optB88-vdW": 0.77, "RPBE": 0.61}, {"member": "η₂-CuAl(001)", "rev-vdW-DF2": 0.25, "r²SCAN+rVV10": 0.28, "optB88-vdW": 0.26, "RPBE": 0.2}, {"member": "θ-CuAl₂(001)", "rev-vdW-DF2": 0.86, "r²SCAN+rVV10": 0.81, "optB88-vdW": 0.95, "RPBE": 0.87}, {"member": "θ-CuAl₂(101)", "rev-vdW-DF2": 0.87, "r²SCAN+rVV10": 0.83, "optB88-vdW": 0.98, "RPBE": 1.14}], "agreement": {"margin": 0.05, "all methods but RPBE": {"on_each_member's_sign": {"agree": 6, "disagree": 0}, "on_each_pair's_order": {"agree": 13, "disagree": 0, "too_close_to_tell": 2}}, "all methods": {"on_each_member's_sign": {"agree": 6, "disagree": 0}, "on_each_pair's_order": {"agree": 12, "disagree": 0, "too_close_to_tell": 3}}, "r²SCAN+rVV10 against rev-vdW-DF2": {"on_each_member's_sign": {"agree": 6, "disagree": 0}, "on_each_pair's_order": {"agree": 13, "disagree": 0, "too_close_to_tell": 2}, "mean_difference": -0.00333, "mean_absolute_difference_as_percent_of_the_mean_size": 4.5, "mean_absolute_difference_in_changes_between_members_as_percent_of_their_mean_size": 12.3}, "optB88-vdW against rev-vdW-DF2": {"on_each_member's_sign": {"agree": 6, "disagree": 0}, "on_each_pair's_order": {"agree": 13, "disagree": 0, "too_close_to_tell": 2}, "mean_difference": 0.0533, "mean_absolute_difference_as_percent_of_the_mean_size": 9.0, "mean_absolute_difference_in_changes_between_members_as_percent_of_their_mean_size": 15.7}, "RPBE against rev-vdW-DF2": {"on_each_member's_sign": {"agree": 6, "disagree": 0}, "on_each_pair's_order": {"agree": 12, "disagree": 0, "too_close_to_tell": 3}, "mean_difference": 0.03, "mean_absolute_difference_as_percent_of_the_mean_size": 16.9, "mean_absolute_difference_in_changes_between_members_as_percent_of_their_mean_size": 51.7}}}]}